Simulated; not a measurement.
{"formula": "RhP2", "space_group": "P2_1/c", "property": "Seebeck coefficient against doping and temperature", "of": {"carriers": "electrons"}, "method": {"name": "Boltzmann equation at a constant relaxation time, on HSE06's bands with spin–orbit coupling, as our own script fitted them to its levels and r²SCAN's", "program": "The DFT code and BoltzTraP2 26.3.1", "known_error": "In our tests on 16 doped crystals with gaps under 1 eV in r²SCAN, it missed 66 measured coefficients by 20 μV/K in the median, and nine in ten by under 70."}, "notes": ["BoltzTraP2 interpolated the bands from 600 k-points that symmetry leaves distinct, and misses further points near the edges by about 2 meV.", "Each mass is that of one parabolic band with as many electrons and the same conductivity or Seebeck coefficient. Those are of the electrons alone, and count the undoped crystal's own among them.", "The values without an axis are for grains of all orientations side by side. In so low a symmetry the axes are the conductivity's principal ones, which are found anew at each doping and temperature.", "While one sign of carrier conducts, the coefficient depends on how the relaxation time changes with energy, and not on its length. The second set of values has scattering in proportion to the density of states, which in doped crystals missed measurements by more, nearly always falling short, and sometimes had the wrong sign.", "Doping only moves the Fermi level in the static crystal's bands, which is crude at 10²¹ per cm³. Phonon drag and polarons are left out, and whether the crystal can be so doped or so heated isn't calculated."], "caution": "Some of these results are doubtful; see the notes after them.", "structure": {"cell": {"a": 5.766, "b": 5.81, "c": 5.858, "beta": 112.47}, "sites": [["Rh", "4e", 0.2278, 0.0016, 0.2105], ["P", "4e", 0.1656, 0.1226, 0.813], ["P", "4e", 0.3398, 0.6198, 0.1335]], "relaxed_in": "r²SCAN", "starting_structure": "a calculated one from the Materials Project"}, "values": {"net_doping_per_cm3": [1e+18, 1e+19, 1e+20, 1e+21], "seebeck_coefficient_microvolt_per_K": {"300 K": [-624, -426, -236, -96], "600 K": [-697, -535, -340, -163], "900 K": [245, -430, -391, -203]}, "seebeck_coefficient_with_scattering_by_density_of_states_microvolt_per_K": {"300 K": [-570, -373, -182, -59], "600 K": [-560, -469, -276, -120], "900 K": [438, -168, -338, -172]}, "seebeck_coefficient_by_axis_microvolt_per_K": {"best conducting": {"300 K": [-618, -420, -229, -91], "600 K": [-702, -527, -332, -159], "900 K": [237, -468, -387, -201]}, "second": {"300 K": [-610, -412, -223, -108], "600 K": [-713, -559, -363, -177], "900 K": [156, -428, -406, -213]}, "third": {"300 K": [-657, -459, -266, -93], "600 K": [-666, -522, -328, -155], "900 K": [346, -354, -378, -193]}}, "conductivity_over_relaxation_time_1e18_per_ohm_m_s": {"300 K": [0.016, 0.16, 1.6, 17], "600 K": [0.017, 0.17, 1.7, 18], "900 K": [0.14, 0.2, 1.8, 18]}, "conductivity_over_relaxation_time_by_axis_1e18_per_ohm_m_s": {"best conducting": {"300 K": [0.026, 0.26, 2.6, 26], "600 K": [0.026, 0.26, 2.6, 26], "900 K": [0.18, 0.29, 2.6, 26]}, "second": {"300 K": [0.012, 0.12, 1.2, 15], "600 K": [0.014, 0.14, 1.4, 16], "900 K": [0.12, 0.18, 1.6, 17]}, "third": {"300 K": [0.01, 0.1, 1.1, 11], "600 K": [0.012, 0.11, 1.1, 11], "900 K": [0.12, 0.14, 1.1, 11]}}, "undoped_seebeck_coefficient_microvolt_per_K": {"600 K": 515, "900 K": 355}, "undoped_seebeck_coefficient_with_scattering_by_density_of_states_microvolt_per_K": {"600 K": 676, "900 K": 470}, "undoped_seebeck_coefficient_by_axis_microvolt_per_K": {"best conducting": {"600 K": 529, "900 K": 360}, "second": {"600 K": 606, "900 K": 426}, "third": {"600 K": 377, "900 K": 274}}, "undoped_conductivity_over_relaxation_time_1e18_per_ohm_m_s": {"600 K": 0.0062, "900 K": 0.16}, "undoped_conductivity_over_relaxation_time_by_axis_1e18_per_ohm_m_s": {"best conducting": {"600 K": 0.0079, "900 K": 0.21}, "second": {"600 K": 0.006, "900 K": 0.15}, "third": {"600 K": 0.0047, "900 K": 0.14}}, "undoped_carriers_of_each_sign_per_cm3": {"600 K": 6.8e+16, "900 K": 1.8e+18}, "fermi_level_above_the_conduction_band_bottom_eV": {"300 K": [-0.12, -0.06, 0.0, 0.12], "600 K": [-0.3, -0.18, -0.06, 0.1], "900 K": [-0.43, -0.32, -0.14, 0.07]}, "conductivity_mass_in_electron_masses": {"300 K": [1.8, 1.8, 1.7, 1.6], "600 K": [1.7, 1.7, 1.7, 1.6], "900 K": [1.6, 1.6, 1.6, 1.6]}, "seebeck_mass_in_electron_masses": {"300 K": [2.7, 2.8, 2.8, 3.4], "600 K": [3.2, 3.2, 3.2, 3.5], "900 K": [3.3, 3.3, 3.3, 3.3]}, "highest_power_factor_over_relaxation_time_1e10_W_per_m_K2_s": {"300 K": 16, "600 K": 47, "900 K": 74}, "doping_at_that_power_factor_per_cm3": {"300 K": 1e+21, "600 K": 1e+21, "900 K": 1e+21}, "seebeck_coefficient_at_that_power_factor_microvolt_per_K": {"300 K": -96, "600 K": -163, "900 K": -203}, "with_a_coefficient_of_at_least_100_microvolt_per_K": {"highest_power_factor_over_relaxation_time_1e10_W_per_m_K2_s": {"300 K": 16}, "doping_at_that_power_factor_per_cm3": {"300 K": 9e+20}, "seebeck_coefficient_at_that_power_factor_microvolt_per_K": {"300 K": -100}}, "gap_of_these_bands_eV": 0.81}, "ground_state": {"method": "r²SCAN", "program": "dft", "energy_above_hull_meV_per_atom": 0, "magnetic_order": "none"}, "notes_on_the_results": {"notes": ["The bands are r²SCAN's, corrected by a fit to HSE06's own levels at 40 k-points. Near the edges the fit misses a point that is left out of it by about 6 meV, on average.", "The bands have a gap of 0.81 eV, against a gap of 0.46 eV in r²SCAN with spin–orbit coupling. HSE06 was made self-consistent on a thin k-mesh, which can widen a narrow gap by about 0.05 eV.", "Within 0.3 eV of their bottom, the conduction bands have minima at Γ (one valley) and at a point near k = (0.18, 0.5, 0.24) (2 valleys, 0.18 eV higher). Here k is in the reciprocal axes of the conventional cell. Valleys with a barrier of under 15 meV between them count as one.", "The undoped crystal's own electrons and holes change the coefficient by 10 μV/K or more up to 10¹⁸ per cm³ at 600 K and up to 10¹⁹ at 900 K, and the second set's often at heavier doping and lower temperature too. Those values, of which some even have their sign reversed, hang on the gap, and on giving electrons and holes the same relaxation time.", "The undoped values hang on the gap, and the coefficient above all on the assumption that electrons and holes have the same relaxation time. At 600 K they hold only for a perfect crystal, since a real one's defects can outnumber so few carriers. At 300 K the gap is too wide for the sums to give them.", "The highest power factor is sought among the dopings of 10¹⁷ to 10²¹ per cm³ that give the coefficient the carriers' own sign, and leave the Fermi level within 0.5 eV of the gap. At 300, 600 and 900 K it is still rising at one of those limits. At 300 K its coefficient is under 100 μV/K in size, so the carriers' own conduction of heat would leave a poor thermoelectric.", "The remaining notes are on the crystal's structure and ground state.", "In r²SCAN, a gap as narrow as this crystal's is often half the real one, or less."]}, "run_times": {"this_property": ["r²SCAN+SOC single point with band energies, 9 runs (12 atoms, 5×5×5 k-mesh): from 14 s (bands at 18 k-points) to 43 s (bands at 129 k-points) on 16 vCPUs (AMD EPYC), summing to 3.8 min.", "Gaussian-process model of a hybrid's correction to the bands, 3 runs: 2 to 3 s each on 4 vCPUs (AMD EPYC), summing to 8 s.", "HSE06+SOC single point with band energies, 2 runs (12 atoms, 3×3×3 k-mesh, light settings): 93 s (bands at 12 k-points) and 1.8 min (bands at 18 k-points) on 16 vCPUs (AMD EPYC).", "BoltzTraP2, band interpolation and Boltzmann transport (12 atoms, 8 bands, 600 irreducible k-points): 10 s on 4 vCPUs (AMD EPYC).", "BoltzTraP2, band interpolation and search for valleys (12 atoms, 8 bands, 600 irreducible k-points): 7 s on 4 vCPUs (AMD EPYC).", "Together these used 1.9 vCPU-hours."]}}